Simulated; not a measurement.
{"formula": "P4O10", "space_group": "R3c", "property": "relaxed structure and ground state", "method": {"name": "r²SCAN+rVV10", "program": "dft", "in_general": "The crystal is relaxed with density functional theory in a plane-wave PAW code, using r²SCAN+rVV10, with spin. That is r²SCAN, a meta-GGA functional, with the nonlocal rVV10 term for dispersion forces. DFT starts from a learned potential's guess (PET-MAD or PET-OMat) where that lies near the starting structure, and from the starting structure too where the guess goes far. A few collinear magnetic orders are tried wherever a moment survives, and the relaxation keeps the starting symmetry unless such an order lowers it. All this is at 0 K, for perfectly ordered crystals, without zero-point energy, spin–orbit coupling or a Hubbard U."}, "notes": ["Its formula, as written here, counts as 2 formula units."], "structure": {"cell": {"a": 9.924, "c": 13.397}, "sites": [["P", "6a", 0, 0, 0], ["P", "18b", 0.0054, 0.1658, 0.1714], ["O", "6a", 0, 0, 0.3927], ["O", "18b", 0.0071, 0.1485, 0.0525], ["O", "18b", 0.0098, 0.3047, 0.2073], ["O", "18b", 0.1475, 0.005, 0.7043]], "relaxed_in": "r²SCAN+rVV10", "starting_structure": "a measured one from the Crystallography Open Database", "before_relaxation": {"space_group": "R3c", "cell": {"a": 10.229, "c": 13.526}, "sites": [["P", "6a", 0, 0, 0], ["P", "18b", 0.0152, 0.1641, 0.1688], ["O", "6a", 0, 0, 0.3883], ["O", "18b", 0.0169, 0.1468, 0.0515], ["O", "18b", 0.0275, 0.2974, 0.207], ["O", "18b", 0.1417, 0.0169, 0.7004]]}}, "values": {"volume_Å3_per_atom": 13.6, "density_g_per_cm3": 2.48, "formation_energy_eV_per_atom": -2.102, "cohesive_energy_eV_per_atom": 5.15, "band_gap_eV": 6.46, "least_direct_gap_eV": 6.49, "magnetic_order": "none"}, "measured": ["Measured at an unlisted temperature: a = 10.229 Å and c = 13.526 Å (Cruickshank, Acta Crystallographica 17, 677, 1964; COD 2310555). The relaxed volume is 6.8% smaller. In the measured cell, the relaxed fractional coordinates put every atom within 0.23 Å of its measured place."], "notes_on_the_results": {"notes": ["Relaxed P₄O₁₀ (its formula unit is taken as P₂O₅): space group R3c, 28 atoms in the primitive cell, 13.60 Å³ per atom, 2.48 g/cm³", "Neighbours: P1 has 4 O (1 at 1.44 and 3 at 1.60 Å). P2 has 4 O (1 at 1.44 and 3 at 1.60 Å). O1 has 1 P at 1.44 Å. O2 has 2 P at 1.60 Å (122° apart). O3 has 1 P at 1.44 Å. O4 has 2 P at 1.60 Å (123° apart).", "The strongest bonds, judged by their lengths, form separate P₄O₁₀ groups, and the shortest contact between those is O–O at 2.90 Å.", "DFT ends in this structure both from the starting structure and from a learned potential's guess.", "Formation energy: −2.102 eV per atom, from black P (space group Cmce; measured enthalpies usually start from red P or else from white P, which lies higher) and O₂ molecules.", "Cohesive energy: 5.15 eV per atom, from free atoms. The elements' own are P 3.55, O 2.85.", "Magnetism: no moments survive from a start with parallel spins.", "Band gap (r²SCAN+rVV10): 6.46 eV, indirect, from a point near k = (0.33, 0.33, 0) to Γ. The least direct gap is 6.49 eV, at Γ. Here k is in the reciprocal axes of the conventional cell."]}, "run_times": {"this_calculation": ["r²SCAN+rVV10 single point (28 atoms, 3×3×3 k-mesh, spin-polarised): 7 s on 16 vCPUs (AMD EPYC).", "r²SCAN+rVV10 single point (28 atoms, 3×3×3 k-mesh, spin-polarised): 23 s on 4 vCPUs (Intel Xeon).", "r²SCAN+rVV10 relaxation, 3 runs (28 atoms): from 8 s (3×3×3 k-mesh, 8 steps) to 11 s (108 k-points, 2 steps) on 16 vCPUs (AMD EPYC), summing to 29 s.", "r²SCAN+rVV10 single point with band energies, 2 runs (28 atoms, 32 k-points): 7 s (bands at 18 k-points) and 11 s (bands at 43 k-points) on 16 vCPUs (AMD EPYC).", "Together these used 16 vCPU-minutes."]}}